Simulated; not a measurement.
{"formula": "SiC", "space_group": "F-43m", "property": "vacancy", "of": {"defect": "C vacancy", "charge": 0}, "method": {"name": "r²SCAN supercell, relaxed in a fixed cell", "program": "dft", "known_error": "In 25 pure metals the vacancy's energy was 0.3 eV from the measured one on average and up to 1.1 eV off, and five vacancies other than O's in compounds with a gap were 0.2 to 1.1 eV too low; no alloy or metallic compound was checked, and of magnetic compounds only two oxides, whose O vacancies were 0.3 and 0.9 eV too high."}, "notes": ["It is in a supercell of 78 atoms that repeats every 10.2 Å.", "In the compound the chemical potential of C is at most its element's, and wherever it is lower, the vacancy costs less by as much.", "Only the neutral defect was calculated, though in a crystal with a gap a charged one may cost less.", "The remaining notes are on the crystal's structure and ground state.", "The gap in r²SCAN is typically 20 to 30% too narrow, by our tests."], "caution": "The crystal's structure or ground state is in some doubt; see the notes after the results.", "structure": {"cell": {"a": 4.356}, "sites": [["Si", "4a", 0, 0, 0], ["C", "4c", 0.25, 0.25, 0.25]], "relaxed_in": "r²SCAN", "starting_structure": "a measured one from the Crystallography Open Database"}, "values": {"formation_energy_with_its_atom_put_in_its_element_eV": 4.87, "element_as": "graphite (space group P6_3/mmc)", "change_of_net_moment_muB": 0.0}, "ground_state": {"method": "r²SCAN", "program": "dft", "energy_above_hull_meV_per_atom": 0, "magnetic_order": "none"}, "notes_on_the_results": {"notes": ["With no atom moved, it would take 5.26 eV in a run without spin, and perhaps less with spin.", "Relaxing moves the nearest atoms: 4 Si by 0.04 Å inwards on average.", "The crystal's gap in r²SCAN is 1.71 eV, and the vacancy leaves 2.0 electrons in it, about 1.1 eV above the valence band.", "A learned potential (PET-OMat) gave DFT its first guess, and found no other low minimum by pushing the atoms around this vacancy.", "The remaining notes are on the crystal's structure and ground state.", "One structure of this formula that might lie lower, SiC (space group R3m, with 98 atoms in its primitive cell), went uncalculated, so the energy above the hull may be too low."]}, "run_times": {"this_property": ["The learned potential PET-OMat, relaxations of a supercell with a vacancy (77 atoms, 1 defect position): 26 s on 16 vCPUs (Intel Xeon).", "r²SCAN relaxation in a fixed cell, 2 runs (2×2×2 k-mesh): 21 s (78 atoms, 4 steps) and 92 s (77 atoms, 9 steps) on 16 vCPUs.", "r²SCAN single point, 3 runs (77 atoms): from 13 s (3×3×3 k-mesh) to 96 s (2×2×2 k-mesh, spin-polarised) on 16 vCPUs, summing to 2.1 min.", "r²SCAN single point, 3 runs: from 2 s (2 atoms, 312 k-points) to 13 s (77 atoms, 2×2×2 k-mesh) on 4 vCPUs (AMD EPYC), summing to 18 s.", "Together these used 72 vCPU-minutes.", "Its runs, timed or not, include those on the perfect crystal, but not any shared ones behind its element's energy."]}}